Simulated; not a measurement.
{"formula": "TmAgS2", "space_group": "I4_1md", "property": "electric field gradients and quadrupole couplings", "method": {"name": "r²SCAN", "program": "our DFT code", "known_error": "In our tests on 74 crystals, 83 quadrupole couplings of various elements lay typically 10% from the measured ones, and within 25% four times in five, though small ones can be far off."}, "notes": ["The gradients are for atoms at rest. Vzz is the tensor's principal value of largest size. A coupling is the size of eQVzz/h, for the isotope's tabulated quadrupole moment Q (Stone, IAEA, INDC(NDS)-0833, 2021). A site's number counts its element's sites in the structure's order.", "Any hyperfine field from the 4f moments of Tm is left out.", "The remaining notes are on the crystal's structure and ground state.", "A real form can lie above another if it is made at high pressure or temperature. DFT can also misrank two forms, as r²SCAN puts rutile above anatase, and hcp Co above bcc.", "Tm is calculated as trivalent, with its 4f electrons held in the core, so their moment and levels are left out. Its PAW file is pslibrary's, regenerated with an added f projector that was set by agreement with VASP.", "Tm's empty 4f level may really lie below the conduction band, and narrow the gap.", "r²SCAN puts Cu's and Ag's filled d levels too high, so such a compound's gap is typically 0.6 to 1.1 eV too narrow, and can close."], "caution": "Some of these results are doubtful; see the notes after them.", "structure": {"cell": {"a": 5.354, "c": 11.871}, "sites": [["Ag", "4a", 0, 0, 0], ["Tm", "4a", 0, 0, 0.4624], ["S", "4a", 0, 0, 0.233], ["S", "4a", 0, 0, 0.6876]], "relaxed_in": "r²SCAN", "starting_structure": "a calculated one from the Materials Project"}, "values": {"sites": {"Ag": {"Vzz_1e21_V_per_m2": 5.24, "asymmetry": 0.49}, "Tm": {"Vzz_1e21_V_per_m2": null}, "S1": {"Vzz_1e21_V_per_m2": 3.54, "asymmetry": 0.85, "Vzz_axis": "at right angles to c (towards a neighbouring Ag)", "isotope": "33S", "quadrupole_coupling_size_MHz": 5.94, "highest_NQR_line_MHz": 3.31}, "S2": {"Vzz_1e21_V_per_m2": 3.52, "asymmetry": 0.26, "Vzz_axis": "at right angles to c", "isotope": "33S", "quadrupole_coupling_size_MHz": 5.91, "highest_NQR_line_MHz": 2.99}}}, "ground_state": {"method": "r²SCAN", "program": "our DFT code", "energy_above_hull_meV_per_atom": 18, "magnetic_order_without_4f_moments": "none"}, "notes_on_the_results": {"notes": ["In 10²¹ V/m², Vzz comes out as −3.7 (asymmetry 0.45) at Tm. That isn't given as a value, since the 4f electrons are frozen as a round shell, which leaves out their own gradient.", "By Löwdin's projections, S1's p orbital along the axis of Vzz holds 1.62 electrons, and the two across it 1.63 each on average; S2's p orbital along the axis of Vzz holds 1.63 electrons, and the two across it 1.63 each on average. These counts move charge from anions to cations, so they compare only between sites with like neighbours, and to about 0.03 electron. In our tests an imbalance of under 0.2 electron followed the gradient poorly.", "Where the asymmetry is near 1, Vzz's sign and axis say little.", "The remaining notes are on the crystal's structure and ground state.", "The crystal lies 18 meV per atom above another structure of this formula, one built by analogy in space group Pnma."]}, "run_times": {"this_property": ["Our DFT code, r²SCAN single point with electric field gradients (8 atoms, 245 k-points): 9 s on 4 vCPUs (AMD EPYC).", "Our DFT code, r²SCAN single point (8 atoms, 245 k-points): 14 s on 4 vCPUs (AMD EPYC).", "Together these used 92 vCPU-seconds."]}}